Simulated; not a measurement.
{"formula": "CuFe2S3", "space_group": "Pnma", "property": "the elastic constants, and the bulk, shear and Young's moduli, in HSE06+D3", "method": {"name": "small strains in HSE06, starting from the crystal as relaxed in HSE06+D3", "program": "dft", "run_in": "HSE06+D3", "as_run": ["The DFT code strained the relaxed crystal in HSE06+D3. Its stresses aren't corrected for its coarse k-mesh, since we make no such correction for a magnetic insulator."], "in_general": "The crystal is relaxed in HSE06, with D3 dispersion if its ground state is in HSE06+D3 or has layers, chains or molecules, and strained slightly along each independent direction, in its magnetic order. Each cell's atoms are relaxed on a coarse k-mesh, and r²SCAN's change of stress on a fine one corrects for that, except in magnetic, correlated or nearly gapless insulators. The moduli are Hill's means at 0 K. The DFT code relaxes the crystal and each strained cell's atoms, and gives the stresses. Our own scripts combine them and fit the constants."}, "notes": ["The DFT code strained the relaxed crystal in HSE06+D3. Its stresses aren't corrected for its coarse k-mesh, since we make no such correction for a magnetic insulator."], "caution": "Some of these results are doubtful; see the notes after them.", "values": {"bulk_modulus_in_HSE06+D3_in_GPa": 70, "shear_modulus_in_HSE06+D3_in_GPa": 23, "Young's_modulus_in_HSE06+D3_in_GPa": 61}, "structure": {"cell": {"a": 6.178, "b": 11.031, "c": 6.44}, "sites": [["Cu", "4c", 0.1176, 0.25, 0.0839], ["Fe", "8d", 0.1315, 0.086, 0.585], ["S", "4c", 0.2522, 0.25, 0.4127], ["S", "8d", 0.2394, 0.5848, 0.4147]], "relaxed_in": "HSE06+D3", "starting_structure": "a measured one from the Crystallography Open Database"}, "notes_on_the_results": {"notes": ["Elastic constants in GPa (atoms relaxed under strains of about 1%, x along a and y in the plane of a and b): C₁₁ = 103, C₁₂ = 47.1, C₁₃ = 49.5, C₂₂ = 107, C₂₃ = 59.8, C₃₃ = 106, C₄₄ = 22.0, C₅₅ = 21.7, C₆₆ = 17.4.", "A polycrystal, by Hill's mean: bulk modulus 69.7 GPa, shear modulus 22.5 GPa, Young's modulus 61.0 GPa, Poisson's ratio 0.35."], "on_the_method": {"caveats": ["D3's coefficients change steeply with this crystal's size, which may have given it a false cell, energy, modulus or magnetic order."]}}, "run_times": {"this_calculation": ["HSE06+D3 relaxation in a fixed cell for the elastic constants, 7 runs (24 atoms, 18 k-points, spin-polarised): from 83 s (3 steps) to 2.6 min (4 steps) on 16 vCPUs, summing to 13 min."]}}